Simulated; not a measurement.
{"formula": "KHgZnF6", "space_group": "P-31c", "property": "electric field gradients and quadrupole couplings", "method": {"name": "r²SCAN", "program": "dft", "known_error": "These runs use the DFT code's usual PAW data, as the ground state did."}, "notes": ["The gradients are for atoms at rest. Vzz is the tensor's principal value of largest size. A coupling is the size of eQVzz/h, for the isotope's tabulated quadrupole moment Q (Stone, IAEA, INDC(NDS)-0833, 2021).", "Spin–orbit coupling is left out, which can move the gradients at and beside Hg. In our tests it moved some heavy elements' by next to nothing, and Bi's in Bi₂Se₃ by over half.", "We haven't compared a gradient at Hg with measurement, so the known error doesn't cover it.", "The gradients are those of the magnetic state, whose order, uneven filling of the orbitals or slight distortion can give a site a gradient or an asymmetry that the structure's symmetry forbids. Where it makes a site's atoms differ, the largest is given. An NQR line leaves out the hyperfine field of that order, which would split it.", "The remaining notes are on the crystal's structure and ground state.", "Without a U, r²SCAN can turn an insulating oxide or halide with moments into a metal.", "r²SCAN can give a metal moments that are too large, or that the real one lacks, and can choose the wrong order."], "caution": "Some of these results are doubtful; see the notes after them.", "values": {"sites": {"K": {"Vzz_1e21_V_per_m2": -0.39, "asymmetry": 0.0, "isotope": "39K", "quadrupole_coupling_size_MHz": 0.562, "highest_NQR_line_MHz": 0.281}, "Hg": {"Vzz_1e21_V_per_m2": 9.36, "asymmetry": 0.0, "Vzz_axis": "along c", "isotope": "201Hg", "quadrupole_coupling_size_MHz": 87.6, "highest_NQR_line_MHz": 43.8}, "Zn": {"Vzz_1e21_V_per_m2": 1.25, "asymmetry": 0.0, "isotope": "67Zn", "quadrupole_coupling_size_MHz": 3.69, "highest_NQR_line_MHz": 1.11}, "F": {"Vzz_1e21_V_per_m2": 11.8, "asymmetry": 0.62}}}, "structure": {"cell": {"a": 5.665, "c": 10.934}, "sites": [["K", "2b", 0, 0, 0], ["Hg", "2c", "1/3", "2/3", 0.25], ["Zn", "2d", "2/3", "1/3", 0.25], ["F", "12i", 0.0266, 0.3887, 0.6479]], "relaxed_in": "r²SCAN", "starting_structure": "a calculated one from the Alexandria database"}, "ground_state": {"method": "r²SCAN", "program": "dft", "energy_above_hull_meV_per_atom": 75, "magnetic_order": "ferromagnetic", "kind_of_order_is_decided_in_this_method": false}, "notes_on_the_results": {"notes": ["At K, Zn and F, a coarser mesh of k-points may change the gradient by up to a quarter, or by 0.04 × 10²¹ V/m² where it is small.", "The remaining notes are on the crystal's structure and ground state.", "The magnetic order is undecided, since the lowest states are too close to rank with confidence.", "The Hg ions lie on a symmetry axis and, by a rough count from the net moment, may have their d level partly filled. Uniform strains that split it led to no clearly lower state, but no run started from a Jahn–Teller distortion that alternates from ion to ion. So r²SCAN could have missed a gap that needs such a distortion, or an order of the orbitals or charges."]}, "run_times": {"this_property": ["r²SCAN single point with electric field gradients (18 atoms, 726 k-points, spin-polarised): 32 s on 16 vCPUs (Intel Xeon).", "r²SCAN single point with electric field gradients on a coarser k-mesh as a check (18 atoms, 405 k-points, spin-polarised): 89 s on 4 vCPUs (Intel Xeon).", "Together these used 14 vCPU-minutes."]}}